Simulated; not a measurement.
{"formula": "CoGa3", "space_group": "P4_2/mnm", "property": "relaxed structure and ground state", "method": {"name": "optB86b-vdW", "program": "VASP 6.6.1", "in_general": "The crystal is relaxed with density functional theory in VASP, a plane-wave PAW code, using optB86b-vdW, a nonlocal van der Waals functional, with spin. DFT starts from a learned potential's guess (PET-MAD or PET-OMat) where that lies near the starting structure, and from the starting structure too where the guess goes far. A few collinear magnetic orders are tried wherever a moment survives, and the relaxation keeps the starting symmetry unless such an order lowers it. All this is at 0 K, for perfectly ordered crystals, without zero-point energy, spin–orbit coupling or a Hubbard U. VASP gives the energies, forces and stresses, and our own optimiser moves the atoms and the cell, with the stress corrected for the finite cutoff."}, "values": {"volume_Å3_per_atom": 15.57, "density_g_per_cm3": 7.15, "formation_energy_eV_per_atom": -0.254, "band_gap_eV": 0.0, "magnetic_order": "none"}, "structure": {"cell": {"a": 6.224, "c": 6.43}, "sites": [["Co", "4f", 0.1552, 0.1552, 0], ["Ga", "4c", 0, 0.5, 0], ["Ga", "8j", 0.3485, 0.3485, 0.2558]], "relaxed_in": "optB86b-vdW", "starting_structure": "a measured one from the Crystallography Open Database", "before_relaxation": {"space_group": "P4_2/mnm", "cell": {"a": 6.23, "c": 6.431}, "sites": [["Co", "4f", 0.1538, 0.1538, 0], ["Ga", "4c", 0, 0.5, 0], ["Ga", "8j", 0.348, 0.348, 0.2546]]}}, "measured": ["Measured at an unlisted temperature: a = 6.230 Å and c = 6.431 Å (Journal of Solid State Chemistry 164, 100, 2002; COD 1536084). The relaxed volume is 0.2% smaller. In the measured cell, the relaxed fractional coordinates put every atom within 0.02 Å of its measured place."], "notes_on_the_results": {"notes": ["Relaxed CoGa₃: space group P4_2/mnm, 16 atoms in the primitive cell, 15.57 Å³ per atom, 7.15 g/cm³", "Neighbours: Co has 8 Ga (2 at 2.35, 2 at 2.37 and 4 at 2.47 Å) and 1 Co at 2.73 Å. Ga1 has 2 Co at 2.35 Å (180° apart) and 8 Ga (4 at 2.84 and 4 at 2.88 Å). Ga2 has 3 Co (1 at 2.37 and 2 at 2.47 Å) and 5 Ga (1 at 2.67, 2 at 2.84 and 2 at 2.88 Å).", "Formation energy: −0.254 eV per atom, from ferromagnetic hcp Co (space group P6_3/mmc) and α-Ga (space group Cmce).", "Magnetism: no moments. No lower state came from starting with parallel or opposed spins.", "Band gap (optB86b-vdW): none, as the valence and conduction bands overlap, by at least 0.64 eV. The density of states at the Fermi level, averaged over about 0.1 eV, is 0.21 per eV per atom."]}, "run_times": {"this_calculation": ["VASP, optB86b-vdW single point, 12 runs: from 58 s (16 atoms, 3×3×3 k-mesh, spin-polarised, light settings) to 8.6 min (32 atoms, 4×4×4 k-mesh, spin-polarised, light settings) on 32 vCPUs, summing to 39 min.", "The learned potential PET-OMat, finite-difference Hessian to precondition DFT's relaxation (16 atoms): 8 s on 4 vCPUs (AMD EPYC).", "VASP, optB86b-vdW relaxation (16 atoms, 5×5×5 k-mesh, 5 steps): 4.4 min on 32 vCPUs (AMD EPYC).", "VASP, optB86b-vdW single point with band energies (16 atoms, 192 k-points, bands at 257 k-points): 11 min on 32 vCPUs (AMD EPYC).", "Together these used 29 vCPU-hours."]}}